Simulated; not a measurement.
{"formula": "K4(Se2)(SeH)2", "space_group": "C2/m", "property": "Bader charges", "method": {"name": "r²SCAN+rVV10, with Bader's analysis of the density", "program": "our DFT code", "known_error": "In our tests on over 100 crystals, our DFT code's and VASP's mean charges of an element differed by 0.01 e in the median, and by about 0.3 e at most, in perchlorates, where our DFT code's match a calculation with all the electrons."}, "notes": ["Sites are numbered by element in the order of the structure's list, and are given only where an element's atoms differ by 0.05 e or more.", "A Bader charge is not an oxidation state: in a salt it's usually smaller, and in an alloy it also counts how the atoms share the space.", "Our own script averages the atoms' charges, and gives any maximum of the density on a bond between two like atoms of a non-metal or metalloid to those atoms.", "The remaining notes are on the crystal's structure and ground state.", "The gap in r²SCAN+rVV10 is typically 20 to 30% too narrow, by our tests."], "structure": {"cell": {"a": 11.316, "b": 4.781, "c": 11.101, "beta": 111.41}, "sites": [["K", "4i", 0.0842, 0, 0.3946], ["K", "4i", 0.3248, 0, 0.8769], ["H", "4i", 0.3113, 0, 0.2177], ["Se", "4i", 0.0441, 0, 0.9168], ["Se", "4i", 0.3638, 0, 0.3602]], "relaxed_in": "r²SCAN+rVV10", "starting_structure": "a calculated one from the Alexandria database"}, "values": {"mean_charges_e": {"K": 0.81, "H": -0.13, "Se": -0.74}, "charges_of_unlike_sites_e": {"Se1": -0.79, "Se2": -0.69}, "mean_basin_volumes_Å3": {"K": 22.5, "H": 8.2, "Se": 42.3}}, "ground_state": {"method": "r²SCAN+rVV10", "program": "our DFT code", "energy_above_hull_meV_per_atom": 35, "magnetic_order": "none"}, "run_times": {"this_property": ["Our DFT code, r²SCAN+rVV10 single point with Bader charges (10 atoms, 128 k-points): 47 s on 4 vCPUs (Intel Xeon)."]}}